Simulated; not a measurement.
{"formula": "AgCoF4", "space_group": "Cmmm", "property": "refractive index and optical absorption", "method": {"name": "r²SCAN+U by independent particles, moved to HSE06's gap, without excitons, local fields, phonons or spin–orbit coupling", "program": "dft", "known_error": "We have no test on magnets, and in our tests on 54 other crystals with direct gaps over 1.2 eV, it missed the refractive index measured below the gap by 3% on average."}, "notes": ["The onsets share the error of HSE06's gap. In our tests on 44 magnetic insulators of 3d metals, HSE06 missed the measured gap, mostly an edge of absorption, by 0.7 eV on average, and was usually too wide.", "The remaining notes are on the crystal's structure and ground state.", "In our tests on five chlorides and bromides, the gap in r²SCAN with a U was up to 1.5 eV too narrow. We have tested no fluoride, whose gap may be several eV too narrow.", "r²SCAN+U can choose the wrong magnetic order, or give one to a crystal that really has none."], "caution": "Some of these results are doubtful; see the notes after them.", "structure": {"cell": {"a": 7.321, "b": 7.324, "c": 3.09}, "sites": [["Ag", "2a", 0, 0, 0], ["Co", "2c", 0.5, 0, 0.5], ["F", "4g", 0.3263, 0, 0], ["F", "4j", 0, 0.2502, 0.5]], "relaxed_in": "r²SCAN+U (U = 2.3 eV on Co)", "starting_structure": "a calculated one from the Open Quantum Materials Database"}, "values": {"refractive_index_at_long_wavelengths": 1.93, "electronic_permittivity": 3.74, "refractive_index_at_589_nm": 2.47, "refractive_index_at_589_nm_by_polarisation": {"along a": 1.75, "along b": 3.35, "along c": 2.03}, "birefringence_at_long_wavelengths": 0.647, "birefringence_at_589_nm": 1.596, "abbe_number": null, "onset_of_direct_absorption_at_1_per_μm_eV": 2.23, "onset_above_band_gap_eV": 0.11, "onset_of_direct_absorption_at_10_per_μm_eV": 2.32, "direct_absorption_at_589_nm_per_μm": 0, "efficiency_of_an_ideal_solar_cell_0.5_μm_thick_by_direct_absorption_percent": 16.7}, "ground_state": {"method": "r²SCAN+U", "program": "dft", "energy_above_hull_meV_per_atom": 27, "magnetic_order": "antiferromagnetic"}, "notes_on_the_results": {"notes": ["Every transition is moved up by 1.41 eV, which makes the least direct gap 2.23 eV, as in HSE06. The band gap in HSE06 is 2.12 eV, and without phonons nothing is absorbed between the two.", "The transition across r²SCAN+U's least direct gap is weak: its Kane energy 2|p|²/m is 0.09 eV, as a mean over polarisations (0.00 along a, 0.27 along b and 0.00 along c). The first transition at that point whose mean Kane energy is 1 eV or more lies 1.29 eV higher. But absorption is strong just above that gap, so the transition across the least direct gap doesn't describe the edge.", "Some polarisation reaches 1 per μm at 2.23 eV, and at 2.37 eV all of them do, a spread of 0.15 eV. By axis, it is first reached at 2.37 eV along a, 2.23 eV along b and 2.32 eV along c.", "Up to 9 eV, the mean ε₂, smoothed, has 6 peaks, of which the lowest in energy and the most prominent are 6.6 at 2.4 eV, 5.4 at 3.5 eV, 1.7 at 5.7 eV and 2.6 at 8.3 eV.", "The mean index doesn't rise from 656 nm to 486, where it is 2.24 and 1.64, so it has no Abbe number.", "Sunlight (AM1.5G) offers 12.2 mA/cm² above the band gap of 2.12 eV, of which a film 500 nm thick on a mirror, with no reflection at its front, absorbs 10.0 by direct transitions. With only the radiative loss of a perfect absorber with that gap, a film's efficiency would be 16.7%. That is as uncertain as the absorption near the edge.", "The shift exceeds the gap that it corrects, so the strength of the absorption near the edge is uncertain. Where that absorption is strong, the index is uncertain too, even at long wavelengths. In a magnet one shift for all transitions is crude, and those within an ion's own shell, which colour many such crystals, are missing.", "The remaining notes are on the crystal's structure and ground state.", "The crystal's relaxation began in space group C2/m with 6 atoms in the primitive cell, and ended within 0.03 Å of the higher symmetry of space group Cmmm.", "The crystal lies 27 meV per atom above another structure of this formula, one built by analogy with a form of AgPdF₄, in space group P2_1/c."]}, "run_times": {"this_property": ["HSE06 single point with band energies (12 atoms, 48 k-points, bands at 8 k-points, spin-polarised): 35 s on 16 vCPUs (AMD EPYC).", "r²SCAN+U single point with independent-particle optics, 2 runs (12 atoms, 224 k-points, spin-polarised): 22 s (1 k-point for the optics, 26 empty bands) and 5.6 min (47 empty bands) on 16 vCPUs (AMD EPYC).", "Together these used 1.8 vCPU-hours."]}}